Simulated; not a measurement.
{"title": "The residual resistivity of Rh (fcc) with In on sites of Rh, 2.9 for each 100 of all its sites", "composition, at.%": {"Rh": 97.1, "In": 2.9}, "the perfect crystal": "Rh (fcc), Fm-3m (225)", "series": ["The residual resistivity of Rh (fcc) with In on sites of Rh", "The residual resistivity of Rh (fcc) with defects, about 3 for each 100 of all the crystal's sites", "The residual resistivity of metals with In on sites of the host, about 3 for each 100 of all the crystal's sites"], "method": "The Kubo–Greenwood formula, summed by our own script on the levels and velocities of plane-wave PAW DFT in VASP 6.6.1, in r²SCAN, PBEsol and LDA, all on structures that PBEsol relaxed at 400 eV on 2×2×2 k-points. Each method has one self-consistent run on each cell, on 8 other inequivalent k-points, at 400 eV, with a Gaussian smearing of 0.1 eV and the PBE PAW datasets Rh and In. The runs have no spin, and no moments were tried. A periodic cell conducts perfectly by itself, so each one's conductivity, as a mean over directions, was summed with an added scattering rate η of 0.1 to 0.5 eV (a Lorentzian's half width), and fitted to 1/(ρ + aη) + cη. The result is the cells' mean ρ, and the extrapolation is our own. The atoms are at rest, so it leaves out phonons, as well as grain boundaries, surfaces, spin–orbit coupling and localisation beyond the cell.", "structures found by": "Three supercells of different shapes each had 208 Rh sites. In each, 6 random Rh atoms were replaced by In. Each cell was shaken and relaxed on the learned potential PET-MAD, and PBEsol then relaxed its atoms and its cell. The disorder is frozen in, and wasn't annealed. We didn't calculate whether the crystal would hold so much, or would hold it in this form, so a real film may instead have other defects, clusters or a second phase.", "our tests": "We compared about 680 of our results with about 3 defects for each 100 sites, in PBEsol, with the dilute limit by another method and program, which they needn't match exactly. In hosts with ample carriers, about 530 defects with no spin gave a median of 0.99 times that limit, with four fifths between 0.78 and 1.22 times, and all between 0.3 and 2.5. Another 70 weak scatterers, whose limit is under 5 µΩ·cm, gave 0.8 to 2.3 times, and 34 that were run with spin 0.2 to 1.9. In semimetals and other hosts with few carriers, 46 gave 0.1 to 3.3 times. That leaves out the cases that we call unresolved and ten whose guests lay in another place, and no larger amount was compared. The functionals share these errors, so their spread is no bound on them.", "lab check": "This method narrowly passed its lab check on crystals. r²SCAN (or PBEsol, for three with moments) was off by a factor of 1.32 on average, where our limit for passing is 1.35, against the measured residual resistivities of 21 crystals with 2 to 26% of vacancies or solutes. It gave 0.6 to 1.3 times the measured value, but 3.5 times for one nitride whose perfect crystal is unstable. It put in the right order all ten pairs that differ only in amount, and whose measured values differ by over 20%. None had interstitials or exchanged atoms, and none was of NiAl, TiN, Ru, Mo, Rh or Ir.", "results": {"r²SCAN": {"the residual resistivity, in µΩ·cm": 9.5, "the same from each cell alone, µΩ·cm": [8.9, 9.4, 10.3], "the same from η of 0.2 to 0.6 eV, µΩ·cm": 10.1, "the same for the perfect crystal, which should give zero, µΩ·cm": 0.3, "states at the Fermi level, per eV and atom": 1.2, "the perfect crystal's states there": 1.1}, "PBEsol": {"the residual resistivity, in µΩ·cm": 9.9, "the same from each cell alone, µΩ·cm": [9.3, 9.9, 10.5], "the same from η of 0.2 to 0.6 eV, µΩ·cm": 10.6, "the same for the perfect crystal, which should give zero, µΩ·cm": 0.3, "states at the Fermi level, per eV and atom": 1.2, "the perfect crystal's states there": 1.2}, "LDA": {"the residual resistivity, in µΩ·cm": 9.8, "the same from each cell alone, µΩ·cm": [9.2, 9.9, 10.4], "the same from η of 0.2 to 0.6 eV, µΩ·cm": 10.5, "the same for the perfect crystal, which should give zero, µΩ·cm": 0.3, "states at the Fermi level, per eV and atom": 1.2, "the perfect crystal's states there": 1.2}}, "the methods' range, as % of their mean": 4, "the resistivity over the number of defects for each 100 of all the sites, µΩ·cm": {"r²SCAN": 3.3, "PBEsol": 3.4, "LDA": 3.4}, "each element's rough share of the states at the Fermi level within the atoms' spheres, in r²SCAN, %": {"Rh": 100, "In": 0}, "the relaxed cells, in PBEsol": {"density, g/cm³": 12.6, "the perfect crystal's density, g/cm³": 12.7, "swelling over the perfect crystal with as many sites, % by volume (unsure by 0.5 points or more)": 1.2, "the largest principal strain of any cell against the perfect crystal, at equal volumes, % (unsure by up to 2 points)": 0.1, "rms move of the atoms from their sites, Å": 0.04, "shortest and typical distance from an atom of the first element to the nearest of the second, Å": {"In–In": [2.83, 4.19], "In–Rh": [2.66, 2.69], "Rh–Rh": [2.6, 2.64]}}, "the first cell": {"vectors, Å": [[3.791, -9.476, 9.479], [3.789, -7.587, -11.381], [13.255, 5.683, 0.003]], "atoms, Å": [["Rh", 17.08, -3.77, -9.46], ["Rh", 17.08, -5.71, -7.54], ["Rh", 17.05, -7.59, -5.68], ["Rh", 15.16, -11.37, -3.8], ["Rh", 17.05, -9.48, -3.79], ["Rh", 18.94, -7.59, -3.79], ["Rh", 15.17, -13.2, -1.86], ["Rh", 17.05, -11.37, -1.89], ["Rh", 18.94, -9.47, -1.89], ["Rh", 11.39, -5.68, -9.48], ["Rh", 13.22, -3.75, -9.47], ["Rh", 15.15, -1.9, -9.48], ["Rh", 9.51, -9.49, -7.53], ["Rh", 11.38, -7.59, -7.56], ["Rh", 13.22, -5.69, -7.54], ["Rh", 15.15, -3.77, -7.56], ["Rh", 9.47, -11.38, -5.68], ["Rh", 11.38, -9.48, -5.67], ["Rh", 13.26, -7.59, -5.68], ["Rh", 15.15, -5.7, -5.69], ["Rh", 17.03, -3.8, -5.66], ["Rh", 9.47, -13.26, -3.8], ["Rh", 11.36, -11.36, -3.79], ["Rh", 13.26, -9.48, -3.79], ["Rh", 15.15, -7.59, -3.79], ["Rh", 17.04, -5.7, -3.78], ["Rh", 9.42, -15.1, -1.9], ["Rh", 11.37, -13.27, -1.9], ["Rh", 13.26, -11.37, -1.9], ["Rh", 15.15, -9.47, -1.9], ["Rh", 17.04, -7.59, -1.89], ["Rh", 15.15, -11.34, 0.01], ["Rh", 17.05, -9.47, 0.0], ["Rh", 18.94, -7.58, 0.0], ["Rh", 5.63, -7.55, -9.45], ["Rh", 7.57, -5.64, -9.41], ["Rh", 9.48, -3.78, -9.47], ["Rh", 5.64, -9.49, -7.53], ["Rh", 7.58, -7.55, -7.55], ["Rh", 9.48, -5.68, -7.57], ["Rh", 11.36, -3.79, -7.58], ["Rh", 13.26, -1.9, -7.58], ["Rh", 15.14, 0.0, -7.58], ["Rh", 5.69, -11.39, -5.67], ["Rh", 7.58, -9.48, -5.69], ["Rh", 9.47, -7.59, -5.68], ["Rh", 11.35, -5.69, -5.67], ["Rh", 13.25, -3.8, -5.69], ["Rh", 15.15, -1.92, -5.71], ["Rh", 7.57, -11.37, -3.8], ["Rh", 9.48, -9.49, -3.79], ["Rh", 11.37, -7.59, -3.78], ["Rh", 13.26, -5.69, -3.79], ["Rh", 15.15, -3.79, -3.79], ["Rh", 7.56, -13.24, -1.9], ["Rh", 9.47, -11.37, -1.9], ["Rh", 11.36, -9.48, -1.89], ["Rh", 13.26, -7.59, -1.9], ["Rh", 15.15, -5.69, -1.9], ["Rh", 17.05, -3.8, -1.89], ["Rh", 7.57, -15.14, 0.0], ["Rh", 9.47, -13.25, 0.0], ["Rh", 11.37, -11.37, 0.0], ["Rh", 13.26, -9.48, 0.0], ["Rh", 15.15, -7.58, -0.01], ["Rh", 17.05, -5.69, -0.01], ["Rh", 13.26, -11.37, 1.9], ["Rh", 15.14, -9.48, 1.88], ["Rh", 17.04, -7.58, 1.89], ["Rh", 3.78, -7.58, -7.57], ["Rh", 5.7, -5.68, -7.59], ["Rh", 7.59, -3.77, -7.57], ["Rh", 5.69, -7.59, -5.69], ["Rh", 7.58, -5.68, -5.67], ["Rh", 9.48, -3.8, -5.69], ["Rh", 11.36, -1.9, -5.69], ["Rh", 13.21, 0.0, -5.73], ["Rh", 5.7, -9.5, -3.79], ["Rh", 7.58, -7.59, -3.8], ["Rh", 9.48, -5.69, -3.79], ["Rh", 11.35, -3.81, -3.79], ["Rh", 13.22, -1.95, -3.79], ["Rh", 5.68, -11.38, -1.9], ["Rh", 7.58, -9.48, -1.9], ["Rh", 9.47, -7.59, -1.9], ["Rh", 11.36, -5.7, -1.9], ["Rh", 13.25, -3.81, -1.9], ["Rh", 15.14, -1.95, -1.86], ["Rh", 7.58, -11.37, 0.0], ["Rh", 9.48, -9.48, 0.0], ["Rh", 11.36, -7.59, 0.0], ["Rh", 13.26, -5.69, 0.0], ["Rh", 15.15, -3.82, 0.01], ["Rh", 7.58, -13.26, 1.89], ["Rh", 9.47, -11.37, 1.89], ["Rh", 11.37, -9.47, 1.89], ["Rh", 13.26, -7.58, 1.89], ["Rh", 15.15, -5.69, 1.89], ["Rh", 17.04, -3.79, 1.89], ["Rh", 13.27, -9.48, 3.78], ["Rh", 15.15, -7.58, 3.77], ["Rh", 17.03, -5.68, 3.77], ["Rh", 3.83, -5.7, -5.74], ["Rh", 5.69, -3.79, -5.7], ["Rh", 7.6, -1.91, -5.73], ["Rh", 3.83, -7.62, -3.78], ["Rh", 5.68, -5.7, -3.8], ["Rh", 7.58, -3.81, -3.8], ["Rh", 9.47, -1.91, -3.8], ["Rh", 11.37, -0.01, -3.8], ["Rh", 13.2, 1.93, -3.8], ["Rh", 5.69, -7.6, -1.9], ["Rh", 7.59, -5.72, -1.9], ["Rh", 9.47, -3.81, -1.9], ["Rh", 11.37, -1.94, -1.91], ["Rh", 13.2, -0.03, -1.86], ["Rh", 5.68, -9.48, 0.0], ["Rh", 7.59, -7.6, -0.01], ["Rh", 9.48, -5.69, 0.0], ["Rh", 11.36, -3.8, 0.0], ["Rh", 13.25, -1.92, 0.0], ["Rh", 15.14, -0.03, -0.01], ["Rh", 5.68, -11.36, 1.88], ["Rh", 7.58, -9.48, 1.89], ["Rh", 9.47, -7.58, 1.89], ["Rh", 11.37, -5.69, 1.89], ["Rh", 13.25, -3.8, 1.9], ["Rh", 15.16, -1.92, 1.9], ["Rh", 7.58, -11.37, 3.79], ["Rh", 9.48, -9.47, 3.77], ["Rh", 11.37, -7.58, 3.79], ["Rh", 13.26, -5.68, 3.78], ["Rh", 15.15, -3.79, 3.79], ["Rh", 13.3, -7.58, 5.64], ["Rh", 15.14, -5.66, 5.69], ["Rh", 17.03, -3.79, 5.67], ["Rh", 5.68, -13.23, 3.74], ["Rh", 3.83, -3.81, -3.86], ["Rh", 5.74, -1.9, -3.86], ["Rh", 7.59, -0.04, -3.86], ["Rh", 3.83, -5.7, -1.88], ["Rh", 5.74, -3.85, -1.9], ["Rh", 7.58, -1.89, -1.91], ["Rh", 9.5, -0.05, -1.9], ["Rh", 11.34, 1.89, -1.89], ["Rh", 13.25, 3.79, -1.91], ["Rh", 3.79, -7.59, 0.0], ["Rh", 5.7, -5.71, 0.01], ["Rh", 7.59, -3.82, 0.0], ["Rh", 9.46, -1.91, 0.0], ["Rh", 11.34, -0.05, -0.02], ["Rh", 13.26, 1.87, -0.03], ["Rh", 5.69, -7.59, 1.89], ["Rh", 7.59, -5.71, 1.89], ["Rh", 9.47, -3.8, 1.89], ["Rh", 11.36, -1.9, 1.9], ["Rh", 13.28, -0.07, 1.9], ["Rh", 5.68, -9.48, 3.78], ["Rh", 7.57, -7.57, 3.76], ["Rh", 9.48, -5.68, 3.78], ["Rh", 11.36, -3.78, 3.78], ["Rh", 13.26, -1.91, 3.8], ["Rh", 15.15, -0.02, 3.81], ["Rh", 5.64, -11.39, 5.63], ["Rh", 7.57, -9.44, 5.64], ["Rh", 9.44, -7.57, 5.63], ["Rh", 11.37, -5.64, 5.65], ["Rh", 13.26, -3.79, 5.68], ["Rh", 15.15, -1.9, 5.69], ["Rh", 13.29, -5.64, 7.58], ["Rh", 15.17, -3.75, 7.57], ["Rh", 1.85, -3.81, -1.88], ["Rh", 5.71, -0.01, -1.94], ["Rh", 3.79, -3.89, 0.0], ["Rh", 5.76, -1.92, 0.01], ["Rh", 7.56, -0.03, 0.04], ["Rh", 9.47, 1.9, 0.0], ["Rh", 11.37, 3.84, -0.03], ["Rh", 3.78, -5.7, 1.91], ["Rh", 5.73, -3.85, 1.91], ["Rh", 7.56, -1.93, 1.92], ["Rh", 9.44, -0.05, 1.9], ["Rh", 3.79, -7.58, 3.79], ["Rh", 5.68, -5.69, 3.79], ["Rh", 7.58, -3.8, 3.8], ["Rh", 9.46, -1.9, 3.8], ["Rh", 11.36, -0.05, 3.84], ["Rh", 5.68, -7.58, 5.68], ["Rh", 7.58, -5.66, 5.67], ["Rh", 9.47, -3.79, 5.69], ["Rh", 11.36, -1.91, 5.71], ["Rh", 5.62, -9.44, 7.54], ["Rh", 7.59, -7.53, 7.53], ["Rh", 9.44, -5.64, 7.58], ["Rh", 1.82, -1.89, 0.0], ["Rh", 5.71, 1.97, 0.05], ["Rh", 1.84, -3.85, 1.9], ["Rh", 5.75, 0.03, 1.94], ["Rh", 3.78, -3.85, 3.85], ["Rh", 3.79, -5.71, 5.71], ["Rh", 3.78, -7.56, 7.58], ["Rh", 7.59, -17.04, -1.9], ["In", 15.14, -0.02, -3.8], ["In", 11.37, -7.57, 7.57], ["In", 3.79, -1.95, -1.95], ["In", 11.36, 1.89, 1.91], ["In", 3.79, 0.12, 0.0], ["In", 3.79, -1.96, 1.95]]}, "run_times": ["relaxations with the learned potential PET-MAD, and not DFT, 4 runs (208 atoms): 24 to 39 s each on 4 vCPUs (AMD EPYC, Intel Xeon).", "PBEsol relaxation, in VASP, 4 runs (208 atoms): 1,520 to 4,189 s each on 32 vCPUs (AMD EPYC, Intel Xeon).", "r²SCAN single point with optical matrix elements, in VASP, 6 runs (208 atoms): 2,583 to 14,575 s each on 32 vCPUs (AMD EPYC, Intel Xeon).", "PBEsol single point with optical matrix elements, in VASP, 6 runs (208 atoms): 1,540 to 8,331 s each on 32 vCPUs (AMD EPYC, Intel Xeon).", "LDA single point with optical matrix elements, in VASP, 6 runs (208 atoms): 1,987 to 6,520 s each on 32 vCPUs (AMD EPYC)."]}